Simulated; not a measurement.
{"material": "amorphous Al₀.₇Zn₀.₃O₁.₃₅ on GaN", "family": "amorphous insulators on GaN and silicon carbide", "design": {"channel": "GaN", "host": "Al", "guest": "Zn", "share": 0.3, "nitrogen": 0}, "what": "one cell of amorphous Al₀.₇Zn₀.₃O₁.₃₅", "formula": "Al38Zn16O73", "method": "Quenched from the melt with the learned potential PET-MAD, which also gave the vibrations, and relaxed with its cell in r²SCAN (our DFT code). The gap with vibrations is from one snapshot, so its difference from the gap at rest is noisy. A gap is at Γ. It passes over one filled level for every 20 anions, and up to as many empty ones that are spread over fewer than ten atoms. Our DFT code is version 0.2.0, and VASP is version 6.6.1, in our patched build r10. PET-MAD gives forces in two ways, as the gradient of its energy and by a quicker direct prediction, which needn't agree with it. This cell was quenched with the gradient, and the glasses in the method's own check against measurements with the direct forces. The optical permittivity is from r²SCAN in VASP.", "check_against_measurements": {"summary": "Barriers for holes were compared with 18 photoemission values from three groups, mostly of simple oxides on GaN. A change of insulator within one group's values was 0.63 eV off, against 1.03 eV for predicting no change, but among the metal oxides alone it was hardly better than predicting no change. Barriers for electrons failed the same check (1.6 eV off, no better than no change), and oxynitrides, the interface's own dipole and the other properties are unchecked.", "properties": {"barrier for holes": {"bar": "missed, with an error in a change of 0.63 eV, where 0.5 was allowed and predicting no change gives 1.03", "least_change_taken_as_resolved": "0.65 eV"}}, "failed": {"barrier for electrons": "an error in a change of 1.63 eV, against a bar of 0.50 and 1.60 for predicting no change"}}, "known_limit": "Against 12 measured cases on GaN and SiC, ten of this method's conduction edges were within about 0.8 eV, as often high as low. MgO's was about 3 eV too low, and that of an oxide of Al and Ti 1.5 eV too high. So a change in the barrier for electrons between insulators was no better than predicting none.", "caveats": ["By our own rule, a cell is partly crystallised if its cations' strongest Bragg peak is over half a perfect crystal's. Glassy ones have 0.15 to 0.4 of it, and some lie between.", "The hybrid's gaps of these glasses can miss those of real films by about 2 eV either way. Silica's is 9.9 eV against a measured 8.9 (Afanas'ev and Stesmans, 2000), and MgO's barriers on GaN are 2.3 eV for holes and 0.1 for electrons, against a measured 1.2 and 2.8 (Supardan and colleagues, 2019)."], "quench_ps": 15.0, "partly_crystallised": false, "density_g_cm3": 3.463, "optical_permittivity_zz": 2.834, "gap_ev": {"r2scan": 3.122, "hse06": 4.302, "dielectric_dependent_pbe0": 6.059, "dielectric_dependent_pbe0_with_vibrations": 5.755}, "cations": {"Al": {"anions_around": 4.368, "median_bond_angstrom": 1.788}, "Zn": {"anions_around": 3.875, "median_bond_angstrom": 1.961}}, "largest_force_left_ev_angstrom": 0.058, "structure_from_learned_potential": {"lattice_angstrom": [[11.583, 0.0, 0.0], [0.0, 11.583, 0.0], [0.0, 0.0, 11.583]], "sites_fractional": [["O", 0.7328, 0.1192, 0.1004], ["O", 0.9133, 0.9784, 0.0105], ["Al", 0.4481, 0.9233, 0.7303], ["O", 0.7726, 0.5253, 0.8665], ["O", 0.9946, 0.4451, 0.0624], ["Al", 0.9175, 0.8643, 0.9067], ["O", 0.5073, 0.2993, 0.671], ["O", 0.2994, 0.1772, 0.7177], ["O", 0.5975, 0.3744, 0.4607], ["Al", 0.7005, 0.913, 0.4824], ["O", 0.2567, 0.5346, 0.4274], ["Al", 0.0476, 0.1073, 0.2186], ["O", 0.2396, 0.4419, 0.1799], ["Al", 0.2167, 0.0526, 0.7564], ["O", 0.9801, 0.1462, 0.4526], ["Al", 0.0174, 0.0856, 0.9363], ["O", 0.2671, 0.9026, 0.1701], ["Al", 0.2254, 0.9235, 0.3115], ["Al", 0.8163, 0.1829, 0.7112], ["O", 0.9329, 0.3908, 0.5107], ["Al", 0.5953, 0.3899, 0.0745], ["Al", 0.3352, 0.4986, 0.0774], ["Al", 0.9755, 0.2929, 0.3906], ["Al", 0.9932, 0.3845, 0.657], ["O", 0.3475, 0.9382, 0.3985], ["O", 0.0793, 0.1254, 0.073], ["Al", 0.4385, 0.8382, 0.4626], ["Zn", 0.1264, 0.6793, 0.9512], ["O", 0.7161, 0.4625, 0.6111], ["Zn", 0.0932, 0.8246, 0.4966], ["Al", 0.6416, 0.6006, 0.8466], ["O", 0.4677, 0.0601, 0.2295], ["O", 0.7562, 0.7957, 0.4096], ["O", 0.5612, 0.4839, 0.7847], ["O", 0.0702, 0.3852, 0.8013], ["O", 0.5631, 0.3164, 0.2001], ["O", 0.7669, 0.8437, 0.8805], ["O", 0.2345, 0.5238, 0.9661], ["Al", 0.0135, 0.6746, 0.6733], ["Al", 0.1711, 0.4895, 0.8325], ["O", 0.3895, 0.6443, 0.1197], ["Zn", 0.8512, 0.4864, 0.0033], ["Zn", 0.7181, 0.8012, 0.2478], ["O", 0.9259, 0.0871, 0.6808], ["Al", 0.7549, 0.1809, 0.9624], ["Al", 0.2219, 0.4098, 0.3388], ["O", 0.8579, 0.3266, 0.7264], ["O", 0.3531, 0.3215, 0.353], ["O", 0.3813, 0.1355, 0.4908], ["O", 0.5856, 0.6923, 0.9516], ["O", 0.849, 0.6758, 0.2279], ["O", 0.0954, 0.2687, 0.6316], ["O", 0.3083, 0.9353, 0.7827], ["Al", 0.9151, 0.0171, 0.4067], ["Zn", 0.2405, 0.752, 0.1314], ["O", 0.0028, 0.6692, 0.512], ["O", 0.4383, 0.8199, 0.614], ["O", 0.7983, 0.2774, 0.3981], ["O", 0.7195, 0.4769, 0.1117], ["Zn", 0.4978, 0.6752, 0.675], ["O", 0.4992, 0.0571, 0.6757], ["Zn", 0.2433, 0.7734, 0.7794], ["O", 0.1338, 0.148, 0.8462], ["Al", 0.4654, 0.0553, 0.3851], ["Al", 0.8214, 0.9963, 0.1274], ["Zn", 0.2494, 0.1855, 0.4019], ["O", 0.9709, 0.737, 0.9656], ["Zn", 0.5708, 0.3156, 0.8208], ["Zn", 0.9568, 0.7157, 0.1238], ["O", 0.4013, 0.6704, 0.816], ["Al", 0.754, 0.8054, 0.732], ["O", 0.4638, 0.4452, 0.0152], ["O", 0.4322, 0.7081, 0.3825], ["O", 0.7031, 0.1548, 0.6107], ["O", 0.9794, 0.243, 0.2411], ["O", 0.9066, 0.7905, 0.7162], ["O", 0.132, 0.0244, 0.6333], ["O", 0.4712, 0.5048, 0.3148], ["Zn", 0.1169, 0.6241, 0.391], ["O", 0.9245, 0.0047, 0.2492], ["Al", 0.7374, 0.5688, 0.2328], ["Al", 0.0397, 0.136, 0.5902], ["Al", 0.5033, 0.3446, 0.3398], ["Al", 0.7721, 0.411, 0.4697], ["O", 0.9405, 0.5359, 0.6885], ["O", 0.269, 0.7673, 0.9599], ["O", 0.7113, 0.917, 0.6356], ["Al", 0.0055, 0.928, 0.677], ["Al", 0.4206, 0.1791, 0.6286], ["O", 0.2825, 0.4015, 0.776], ["Al", 0.4015, 0.564, 0.44], ["O", 0.1112, 0.6509, 0.1311], ["O", 0.067, 0.4908, 0.3058], ["Al", 0.6443, 0.0349, 0.7169], ["O", 0.6212, 0.6671, 0.2208], ["O", 0.9033, 0.2032, 0.945], ["O", 0.5566, 0.9325, 0.4385], ["Al", 0.7052, 0.1744, 0.4561], ["Zn", 0.402, 0.4958, 0.8365], ["O", 0.7155, 0.8857, 0.1067], ["Al", 0.0967, 0.5018, 0.1603], ["O", 0.6645, 0.6851, 0.7208], ["O", 0.1338, 0.3018, 0.3986], ["Zn", 0.8631, 0.6649, 0.4217], ["O", 0.1556, 0.7939, 0.3518], ["O", 0.7713, 0.5281, 0.3739], ["Zn", 0.6032, 0.1528, 0.2035], ["O", 0.6499, 0.2962, 0.9616], ["Al", 0.8099, 0.4737, 0.7284], ["Zn", 0.4126, 0.9568, 0.124], ["Zn", 0.9874, 0.2777, 0.0764], ["O", 0.0222, 0.9519, 0.8342], ["Al", 0.4221, 0.7296, 0.9653], ["O", 0.4847, 0.8622, 0.0183], ["O", 0.1143, 0.8029, 0.662], ["Al", 0.5651, 0.4281, 0.6017], ["Al", 0.1832, 0.2764, 0.7626], ["O", 0.5755, 0.9167, 0.8173], ["O", 0.7654, 0.0353, 0.4212], ["O", 0.1559, 0.0589, 0.3147], ["Al", 0.48, 0.6401, 0.2474], ["O", 0.7217, 0.1213, 0.8227], ["O", 0.9618, 0.9246, 0.5171], ["O", 0.4699, 0.5458, 0.5724], ["O", 0.5753, 0.1691, 0.3789], ["O", 0.1277, 0.6263, 0.7822], ["Al", 0.6313, 0.8466, 0.963]]}, "structure_after_r2scan": {"lattice_angstrom": [[11.573, -0.018, -0.242], [-0.018, 11.84, -0.091], [-0.242, -0.091, 11.342]], "sites_fractional": [["O", 0.7257, 0.119, 0.1047], ["O", 0.9045, 0.993, 0.0093], ["Al", 0.4493, 0.9289, 0.733], ["O", 0.7797, 0.5296, 0.867], ["O", 0.9962, 0.4406, 0.0584], ["Al", 0.9176, 0.8732, 0.9162], ["O", 0.5085, 0.3005, 0.6641], ["O", 0.3037, 0.1796, 0.7205], ["O", 0.5956, 0.378, 0.4543], ["Al", 0.702, 0.9107, 0.4818], ["O", 0.2547, 0.5402, 0.4294], ["Al", 0.0434, 0.1063, 0.2191], ["O", 0.2432, 0.4419, 0.1807], ["Al", 0.2233, 0.0584, 0.7626], ["O", 0.979, 0.1428, 0.4551], ["Al", 0.0159, 0.0912, 0.9335], ["O", 0.2598, 0.9005, 0.1646], ["Al", 0.2206, 0.9246, 0.3081], ["Al", 0.8174, 0.1856, 0.7193], ["O", 0.9323, 0.3869, 0.5066], ["Al", 0.5913, 0.3872, 0.0748], ["Al", 0.336, 0.4985, 0.0786], ["Al", 0.9704, 0.2851, 0.3918], ["Al", 0.9939, 0.3814, 0.6555], ["O", 0.3471, 0.9355, 0.3961], ["O", 0.0812, 0.1279, 0.0745], ["Al", 0.4389, 0.8389, 0.4624], ["Zn", 0.1237, 0.6821, 0.9474], ["O", 0.7174, 0.4613, 0.6095], ["Zn", 0.0899, 0.8233, 0.4952], ["Al", 0.6473, 0.6017, 0.8452], ["O", 0.4579, 0.0596, 0.2234], ["O", 0.7556, 0.792, 0.4131], ["O", 0.5674, 0.4827, 0.7833], ["O", 0.074, 0.385, 0.801], ["O", 0.5536, 0.3146, 0.1987], ["O", 0.7702, 0.8397, 0.8814], ["O", 0.2275, 0.5257, 0.9709], ["Al", 0.0138, 0.6719, 0.6715], ["Al", 0.1729, 0.491, 0.8303], ["O", 0.3917, 0.6445, 0.1154], ["Zn", 0.8469, 0.4753, 0.0087], ["Zn", 0.722, 0.7983, 0.2455], ["O", 0.9267, 0.0928, 0.6893], ["Al", 0.754, 0.1817, 0.9687], ["Al", 0.2148, 0.414, 0.3417], ["O", 0.859, 0.3281, 0.726], ["O", 0.3494, 0.3317, 0.3633], ["O", 0.3783, 0.1338, 0.4857], ["O", 0.5908, 0.6928, 0.9502], ["O", 0.8504, 0.6727, 0.2285], ["O", 0.0956, 0.2658, 0.6313], ["O", 0.3129, 0.942, 0.7889], ["Al", 0.915, 0.0147, 0.4081], ["Zn", 0.245, 0.7497, 0.1293], ["O", 0.006, 0.6691, 0.5082], ["O", 0.4369, 0.8226, 0.6169], ["O", 0.7924, 0.271, 0.3993], ["O", 0.7159, 0.4736, 0.1122], ["Zn", 0.4958, 0.678, 0.6735], ["O", 0.4998, 0.0582, 0.6755], ["Zn", 0.2464, 0.7788, 0.7806], ["O", 0.1377, 0.1517, 0.8492], ["Al", 0.4626, 0.0517, 0.3823], ["Al", 0.8159, 0.9997, 0.1285], ["Zn", 0.2471, 0.1919, 0.4001], ["O", 0.9795, 0.754, 0.9766], ["Zn", 0.5763, 0.3166, 0.8163], ["Zn", 0.9626, 0.714, 0.1321], ["O", 0.4015, 0.664, 0.8139], ["Al", 0.7584, 0.8016, 0.7299], ["O", 0.461, 0.4457, 0.0127], ["O", 0.4336, 0.7084, 0.3823], ["O", 0.705, 0.1497, 0.6122], ["O", 0.9684, 0.2357, 0.2396], ["O", 0.9087, 0.7854, 0.7109], ["O", 0.1307, 0.0234, 0.6408], ["O", 0.4659, 0.5094, 0.3073], ["Zn", 0.1165, 0.6282, 0.3844], ["O", 0.9243, 0.0032, 0.2497], ["Al", 0.7382, 0.5689, 0.2317], ["Al", 0.0379, 0.1335, 0.5985], ["Al", 0.4947, 0.3556, 0.3349], ["Al", 0.7668, 0.4062, 0.466], ["O", 0.9425, 0.5339, 0.6842], ["O", 0.2717, 0.7647, 0.9554], ["O", 0.7124, 0.9158, 0.6387], ["Al", 0.0101, 0.9235, 0.6813], ["Al", 0.4216, 0.1789, 0.6271], ["O", 0.2843, 0.403, 0.7776], ["Al", 0.3998, 0.5668, 0.4367], ["O", 0.1157, 0.6499, 0.1333], ["O", 0.0704, 0.4928, 0.2997], ["Al", 0.647, 0.034, 0.7175], ["O", 0.6235, 0.6659, 0.2205], ["O", 0.901, 0.207, 0.9442], ["O", 0.5562, 0.9298, 0.4378], ["Al", 0.7072, 0.1658, 0.4564], ["Zn", 0.4097, 0.4937, 0.8327], ["O", 0.7172, 0.8857, 0.1071], ["Al", 0.103, 0.503, 0.1526], ["O", 0.6646, 0.6857, 0.7185], ["O", 0.1295, 0.3026, 0.3936], ["Zn", 0.8594, 0.6613, 0.4253], ["O", 0.1495, 0.7979, 0.3478], ["O", 0.7718, 0.5245, 0.3738], ["Zn", 0.5944, 0.1532, 0.2058], ["O", 0.6502, 0.296, 0.9638], ["Al", 0.8155, 0.4733, 0.7288], ["Zn", 0.4053, 0.9517, 0.1162], ["Zn", 0.9942, 0.279, 0.0779], ["O", 0.0203, 0.9538, 0.8397], ["Al", 0.4261, 0.7244, 0.9648], ["O", 0.4862, 0.8558, 0.0191], ["O", 0.1162, 0.803, 0.6651], ["Al", 0.5661, 0.4297, 0.5998], ["Al", 0.187, 0.2779, 0.7649], ["O", 0.578, 0.9228, 0.823], ["O", 0.7659, 0.0292, 0.4193], ["O", 0.1551, 0.0583, 0.3154], ["Al", 0.4833, 0.6432, 0.2472], ["O", 0.7207, 0.1234, 0.8259], ["O", 0.9618, 0.9242, 0.5203], ["O", 0.4727, 0.5465, 0.5706], ["O", 0.5746, 0.1588, 0.3814], ["O", 0.1281, 0.6244, 0.7796], ["Al", 0.6326, 0.846, 0.9619]]}, "run_times": ["r²SCAN and HSE06 on the channel's crystal in our DFT code (4 atoms): 11 s on 16 vCPUs (Intel Xeon).", "melt and quench of the insulator on the channel with PET-MAD, 10 runs (311 atoms): 808 to 1,613 s each on 16 vCPUs (AMD EPYC, Intel Xeon).", "r²SCAN relaxation of the stack in our DFT code, 10 runs (401 atoms): 300 to 1,092 s each on 16 vCPUs (AMD EPYC, Intel Xeon).", "melt, quench and vibrations of the glass with PET-MAD, on its energy's gradient, 6 runs (127 atoms): 3,914 to 4,303 s each on 4 vCPUs (AMD EPYC).", "r²SCAN relaxation of the glass in our DFT code, 6 runs (127 atoms): 109 to 263 s each on 16 vCPUs (AMD EPYC, Intel Xeon).", "levels of the glass in our DFT code, once with HSE06 and twice with dielectric-dependent PBE0, 6 runs (127 atoms): 219 to 488 s each on 16 vCPUs (AMD EPYC, Intel Xeon)."]}